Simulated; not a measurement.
{"formula": "TaNi3Se4", "space_group": "P-43m", "property": "plasma frequency and Fermi velocity", "method": {"name": "r²SCAN", "program": "The DFT code and BoltzTraP2 26.3.1", "known_error": "In our tests on 28 metals, its plasma frequencies missed the measured ones by 13% in the median and were mostly too high, most of all in the magnets Fe and FeSn, at 1.7 and 2.6 times the measured."}, "notes": ["BoltzTraP2 interpolated the bands from 14280 irreducible k-points. The sums over the Fermi surface are at 300 K, without spin–orbit coupling. The plasma frequency is Drude's, unscreened. All electrons are taken to have one mean free path λ, which isn't calculated. Correlations that make electrons heavier are left out.", "These are the figures of the magnetic order that is given, and can change much with that order.", "The remaining notes are on the crystal's structure and ground state.", "Without a U, r²SCAN can turn an insulating sulfide or selenide with moments into a metal, as r²SCAN did GaV₄S₈ in our tests, though most such metals had no gap in HSE06 either.", "r²SCAN can give a metal moments that are too large, or that the real one lacks, and can choose the wrong order."], "structure": {"cell": {"a": 5.518}, "sites": [["Ni", "3c", 0, 0.5, 0.5], ["Ta", "1b", 0.5, 0.5, 0.5], ["Se", "4e", 0.2444, 0.2444, 0.2444]], "relaxed_in": "r²SCAN", "starting_structure": "a calculated one from the Alexandria database"}, "values": {"plasma_frequency_eV": 1.32, "rms_fermi_velocity_1e5_m_per_s": 2.21, "resistivity_times_mean_free_path_1e-16_ohm_m2": 67.0, "spin_polarisation_of_current_percent": -100}, "ground_state": {"method": "r²SCAN", "program": "dft", "energy_above_hull_meV_per_atom": 61, "magnetic_order": "ferromagnetic"}, "notes_on_the_results": {"notes": ["The mean plasma frequency is 0.03 eV for the majority spin and 1.32 eV for the minority spin, which add in squares. In these sums the two spins have 0.00 and 0.29 states per eV and atom. With one relaxation time, the current's spin polarisation is 100%, in favour of the minority spin."]}, "run_times": {"this_property": ["r²SCAN single point with band energies, 2 runs (8 atoms, 256 k-points, spin-polarised): 20 s (bands at 28 k-points) and 25 s (bands at 60 k-points) on 4 vCPUs (AMD EPYC).", "r²SCAN single point with band energies, 42 runs (8 atoms, 256 k-points, spin-polarised): from 18 s (bands at 140 k-points) to 65 s (bands at 714 k-points) on 16 vCPUs (AMD EPYC), summing to 30 min.", "BoltzTraP2, band interpolation and Boltzmann transport, 6 runs (8 atoms, 10 bands): from 3 s (140 irreducible k-points) to 65 s (1,938 irreducible k-points) on 4 vCPUs (AMD EPYC), summing to 98 s.", "BoltzTraP2, band interpolation and Boltzmann transport, 2 runs (8 atoms, 10 bands): 5.0 min (5,200 irreducible k-points) and 35 min (14,280 irreducible k-points) on 32 vCPUs (Intel Xeon).", "Together these used 29 vCPU-hours."]}}